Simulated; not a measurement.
{"formula": "U5O12Cl", "space_group": "Pmma", "property": "orbital make-up of the electronic states", "method": {"name": "r²SCAN+U (U = 1 eV on uranium), with Löwdin's projections of the states", "program": "dft", "known_error": "We haven't tested it with a U on an f shell, and without a U another choice of orbitals often changes a share by 10 to 60% of itself, and typically moves a centre by 0.1 eV, or by 0.3 for an early metal's d and 0.7 for a metal's p."}, "notes": ["The DFT code projects the states on free atoms' orbitals, made orthogonal by Löwdin's method, and our own script averages over energy, so counts and shares are approximate.", "A shell's centre is the mean energy of the middle 80% of its filled states, over all its element's atoms, and its marks are the means around their 10% and 90% points. Its count includes its share of the bonds, so a formally empty shell has one too.", "What a shell has below the lowest energy that is counted, as in the 2s bands of N, O and F, is left out, so its count can be short.", "Energies are from the valence-band top, and states are counted down to −12 eV. A shell may have gaps between its marks, so its centre is a mean and needn't be a level. Weight in a distant band can pull a mark far out, and the centre too.", "The U lowers the filled states of the shell that it acts on and raises the empty ones, so these figures depend on its size.", "In reality the 5f states of U are much changed by spin–orbit coupling and by correlation, which are left out, so their figures are only a rough guide.", "The shares of the highest filled and the lowest empty state are means over any states that are degenerate with them. Those within 0.3 eV can differ, since a flatter band nearby can outweigh that state.", "The rest of the states lies in shells that aren't named, such as most elements' outer s, or in no orbital, as between the atoms. Most metals' empty p shells aren't projected on, so their neighbours' counts and shares take in part of that weight.", "The d shell of U is wide enough to take in part of the neighbours' states, so its weight in the filled states can be too high.", "The remaining notes are on the crystal's structure and ground state.", "The ground state's moments on uranium are the spins alone, without the orbital moments that spin–orbit coupling brings. The real moments on uranium, and their order, may be quite different, or they may vanish.", "In our tests on UO₂, CeO₂ and CeF₃, the gap in r²SCAN+U was about 1 to 3 eV too narrow (against the measured gaps in Chen and Kaltsoyannis, J. Phys. Chem. C 126, 11426, 2022; Lukens et al., Chemical Science, 2023; and Itoh et al., Journal of Luminescence, 2009).", "With spin–orbit coupling a gap in r²SCAN+U is usually too narrow, so it needn't be nearer the real one than the gap without.", "r²SCAN+U can choose the wrong magnetic order, or give one to a crystal that really has none."], "caution": "The crystal's structure or ground state is in some doubt; see the notes after the results.", "values": {"filled_shells": {"U 6d": {"electrons_per_atom": 1.5, "centre_eV": -4.0, "lower_mark_eV": -5.1, "upper_mark_eV": -2.7}, "U 5f": {"electrons_per_atom": 2.5, "centre_eV": -1.75, "lower_mark_eV": -3.7, "upper_mark_eV": -0.1}, "O 2p": {"electrons_per_atom": 4.5, "centre_eV": -3.03, "lower_mark_eV": -4.7, "upper_mark_eV": -1.7}, "Cl 3p": {"electrons_per_atom": 5.3, "centre_eV": -2.95, "lower_mark_eV": -4.6, "upper_mark_eV": -1.6}}, "shares_within_0.3_eV_of_the_valence_band_top_percent": {"U 5f": 91, "O 2p": 6, "Cl 3p": 1, "the rest": 1}, "shares_within_0.3_eV_of_the_conduction_band_bottom_percent": {"U 5f": 91, "O 2p": 4, "U 6d": 3, "the rest": 1}, "shares_of_the_highest_filled_state_percent": {"U 5f": 87, "O 2p": 9, "Cl 3p": 3, "U 6d": 1, "the rest": 1}, "shares_of_the_lowest_empty_state_percent": {"U 5f": 94, "O 2p": 3, "U 6d": 2, "the rest": 1}}, "structure": {"cell": {"a": 19.702, "b": 4.14, "c": 7.156}, "sites": [["U", "2e", 0.25, 0, 0.2513], ["U", "4i", 0.0702, 0, 0.3356], ["U", "4i", 0.1458, 0, 0.7922], ["O", "2e", 0.25, 0, 0.8658], ["O", "2f", 0.25, 0.5, 0.2482], ["O", "4i", 0.0485, 0, 0.6278], ["O", "4i", 0.1479, 0, 0.1092], ["O", "4i", 0.1719, 0, 0.4799], ["O", "4j", 0.0701, 0.5, 0.3326], ["O", "4j", 0.1441, 0.5, 0.7912], ["Cl", "2a", 0, 0, 0]], "relaxed_in": "r²SCAN+U (U = 1 eV on uranium)", "starting_structure": "a calculated one from the Materials Project"}, "ground_state": {"method": "r²SCAN+U", "program": "dft", "energy_above_hull_meV_per_atom": 0, "magnetic_order": "antiferromagnetic"}, "notes_on_the_results": {"notes": ["The remaining notes are on the crystal's structure and ground state.", "The electrons with a U may settle in several states, and this is the lowest that a search found in this cell.", "The ground state's band edges weren't searched for again with spin–orbit coupling, so its gap with that may be too wide."]}, "run_times": {"this_property": ["r²SCAN+U single point with density of states (72 atoms, 36 k-points, 168-point k-mesh for the density of states, spin-polarised): 27 min on 16 vCPUs (Intel Xeon)."]}}